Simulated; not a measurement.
{"formula": "Ba4LaIn5", "space_group": "P4/mmm", "property": "magnetic ground state among collinear orders", "method": {"name": "r²SCAN", "program": "dft", "known_error": "On metals with no moment on V to Ni or in an f shell in our tests, it told rightly whether a magnet has a net moment or is an antiferromagnet in 4 of 7, gave moments to 7 of 18 that have no magnetic order, and made weak magnets' moments several times too large. Its competing phases and elements may have used any of our builds. Put on one zero, their energies agreed within 0.13 meV per atom in nine of ten, but about one magnetic run in fifty ended in another state."}, "notes": ["The moments are spins alone, and a site's is that within a sphere whose radius is about 0.4 of its atom's shortest bond.", "A label such as In1 counts that element's sites, in the structure's order."], "caution": "Some of these results are doubtful; see the notes after them.", "values": {"magnetic_order": "antiferromagnetic", "kind_of_order_is_decided_in_this_method": true, "net_moment_μB_per_formula_unit": 0.0, "site_moments_μB": {"In1": [0.29, -0.29], "In3": [0.28, -0.28]}, "list_of_orders": [{"order": "the ground state's order (spins opposed in all of the In1–In1 pairs at 4.20 Å and none of the In3–In3 pairs at 12.49 Å)", "energy_meV_per_magnetic_atom": -10.5}, {"order": "spins opposed in all of the In1–In1 pairs at 4.20 Å and all of the In3–In3 pairs at 12.49 Å", "energy_meV_per_magnetic_atom": -9.5}, {"order": "no moments", "energy_meV_per_magnetic_atom": 0}]}, "structure": {"cell": {"a": 4.201, "c": 21.099}, "sites": [["Ba", "2g", 0, 0, 0.1899], ["Ba", "2g", 0, 0, 0.3975], ["La", "1a", 0, 0, 0], ["In", "1d", 0.5, 0.5, 0.5], ["In", "2h", 0.5, 0.5, 0.0807], ["In", "2h", 0.5, 0.5, 0.296]], "relaxed_in": "r²SCAN", "starting_structure": "a calculated one from the Alexandria database"}, "ground_state": {"method": "r²SCAN", "program": "dft", "energy_above_hull_meV_per_atom": 53}, "notes_on_the_results": {"notes": ["By their coarse meshes of k-points, the list's energies can be several meV off.", "Spins are opposed in all of the In1–In1 pairs at 4.20 Å and in all of the In3–In3 pairs at 4.20 Å. Only some starts reach its moments, and DFT often gives such a metal moments that the real one lacks, so this one's may not be real.", "This is the lowest state found from 13 collinear starts. The list's distances and energies, per magnetic atom, are from rougher runs with fewer k-points, on the structure relaxed from parallel spins. With the two compared states relaxed and with the full k-points, this state lies 5.3 meV per magnetic atom below the state without moments. The atoms that count as magnetic here are 3/5 of the In."]}}